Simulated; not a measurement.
{"formula": "TlNiRhCl6", "space_group": "P312", "property": "magnetic ground state among collinear orders", "method": {"name": "r²SCAN+U+rVV10 (U = 2.4 eV on Ni)", "program": "dft", "known_error": "On oxides and halides with a U in our tests, it told rightly whether a magnet has a net moment or is an antiferromagnet in 158 of 184, missed measured ordered moments by 0.3 μB on average, and gave an order to 10 of 11 that really have none. Its competing phases and elements may have used any of our builds. Put on one zero, their energies agreed within 0.13 meV per atom in nine of ten, but about one magnetic run in fifty ended in another state."}, "notes": ["The moments are spins alone, and a site's is that within a sphere whose radius is about 0.4 of its atom's shortest bond.", "The values with spin–orbit coupling rest on a further run, with no atom moved and the spins started along c. All the others leave it out.", "In our tests on five chlorides and bromides, the gap in r²SCAN with a U was up to 1.5 eV too narrow.", "The nearest spins form triangles, whose three spins can't all be opposed. So a non-collinear order, which this search leaves out, may be lower."], "caution": "Some of these results are doubtful; see the notes after them.", "structure": {"cell": {"a": 6.12, "c": 7.11}, "sites": [["Tl", "1a", 0, 0, 0], ["Ni", "1d", "1/3", "2/3", 0.5], ["Rh", "1f", "2/3", "1/3", 0.5], ["Cl", "6l", 0.3647, 0.0073, 0.6882]], "relaxed_in": "r²SCAN+U+rVV10 (U = 2.4 eV on Ni)", "starting_structure": "a calculated one from the Alexandria database"}, "values": {"magnetic_order": "antiferromagnetic", "kind_of_order_is_decided_in_this_method": false, "net_moment_μB_per_formula_unit": 0.0, "site_moments_μB": {"Ni": [1.67, -1.67], "Cl": [0.04, -0.04]}, "with_spin_orbit": {"sizes_of_spin_moments_μB": {"Ni": 1.67}}, "without_it_on_the_same_k_points": {"sizes_of_spin_moments_μB": {"Ni": 1.67}}, "list_of_orders": [{"order": "the ground state's order (spins opposed in 2/3 of the Ni–Ni pairs at 6.12 Å and all at 7.11 Å)", "energy_meV_per_magnetic_atom": -0.5}, {"order": "spins opposed in none of the Ni–Ni pairs at 6.12 Å and all at 7.11 Å", "energy_meV_per_magnetic_atom": -0.5}, {"order": "spins opposed in 2/3 of the Ni–Ni pairs at 6.12 Å and none at 7.11 Å", "energy_meV_per_magnetic_atom": -0.2}, {"order": "parallel spins", "energy_meV_per_magnetic_atom": 0}]}, "ground_state": {"method": "r²SCAN+U+rVV10", "program": "dft", "energy_above_hull_meV_per_atom": 44}, "notes_on_the_results": {"notes": ["By their coarse meshes of k-points, the list's energies can be several meV off.", "The lowest orders that were compared lie within 1 meV per magnetic atom of each other, so in this method the crystal would order only below about 10 K, if at all, unless other pairs of spins couple more strongly.", "The magnetic order is undecided, since the lowest states are too close to rank with confidence. One of them has a net moment of 2.0 μB per formula unit, and the values are for another. Spins are opposed in 2/3 of the Ni–Ni pairs at 6.12 Å and in all at 7.11 Å. The spins form alternating (101) layers, 4.2 Å apart. With its spins parallel, the net moment is 2.00 μB per formula unit, which counts the spin outside the spheres too.", "This is the lowest state found from five collinear starts. The list's distances and energies, per Ni, are from rougher runs with fewer k-points, on the structure relaxed from parallel spins. With the full k-points, and relaxed only where that promised a gain, this state lies 0.5 meV per Ni below parallel spins. Relaxing this order promised next to no gain, so its structure is the one to which the parallel start relaxed. The list leaves out the state without moments, which lies at +2276."]}}